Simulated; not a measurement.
{"formula": "BaSiP2", "space_group": "I-42d", "property": "piezoelectric response", "method": {"name": "r²SCAN+rVV10, from the Berry phases and stresses of strained cells, the Born charges and the vibrations at Γ, at 0 K, with the response to a field in r²SCAN", "program": "dft", "known_error": "In our tests of r²SCAN on three crystals like wurtzite, d₃₃ was 2 to 20% from the measured one, and a soft crystal's coefficients, or those whose electrons' and atoms' parts largely cancel, can be much further off."}, "notes": ["The coefficients are the independent ones of one domain, in Voigt's notation, with x along a and y in the plane of a and b. e is for a held strain, and d for a free crystal. Both change sign in the inverted crystal."], "caution": "The crystal's structure or ground state is in some doubt; see the notes after the results.", "structure": {"cell": {"a": 7.07, "c": 7.798}, "sites": [["Ba", "4a", 0, 0, 0], ["Si", "4b", 0, 0, 0.5], ["P", "8d", 0.355, 0.25, 0.125]], "relaxed_in": "r²SCAN+rVV10", "starting_structure": "a calculated one from the Alexandria database"}, "values": {"largest_longitudinal_e_C_per_m2": 0.38, "largest_longitudinal_d_pC_per_N": 5.3, "largest_shear_d_pC_per_N": 17.5, "size_of_hydrostatic_d_pC_per_N": 0.0, "largest_longitudinal_g_mV_m_per_N": 39.3, "largest_thickness_coupling_k2_percent": 1.2, "largest_shear_thickness_coupling_k2_percent": 3.8, "largest_clamped_film_e31f_C_per_m2": 0.71, "largest_harvesting_figure_GPa": 3.9, "e_C_per_m2": {"e14": 0.16, "e36": 0.67}, "d_pC_per_N": {"d14": 5.1, "d36": 17.5}, "elastic_constants_GPa": {"C11": 131, "C12": 57.3, "C13": 35.5, "C33": 66.0, "C44": 31.1, "C66": 38.6}}, "ground_state": {"method": "r²SCAN+rVV10", "program": "dft", "energy_above_hull_meV_per_atom": 38, "magnetic_order": "none"}, "notes_on_the_results": {"notes": ["The longitudinal e is largest in size along (x, y, z) = (0.58, 0.58, 0.58), at +0.38 C/m². Of that, −0.34 comes from the electrons with the atoms held, and +0.72 from the atoms' shifts.", "A plate's most nearly longitudinal thickness vibration has a coupling k² of up to 1.2%, with the plate's normal along (x, y, z) = (0.51, 0.51, 0.69). Along it, the static permittivity with the cell held is 14.5, and the stiffness against stretching is 100 GPa. A shear thickness vibration's k² is up to 3.8%, with the normal along (x, y, z) = (0.68, 0.00, 0.74). Its motion is along (x, y, z) = (0.00, 1.00, 0.00), with an e of 0.41 C/m² in size and a stiffness at zero field of 34.5 GPa. The static permittivity along that normal is 14.4.", "In a film that its substrate holds in the plane, the transverse coefficient e₃₁,f, which is the charge on its faces for a stretch in the plane, is up to 0.71 C/m² in size, with the film's normal along (x, y, z) = (0.33, 0.33, 0.88). With that normal, e₃₁,f is −0.71 C/m² for a stretch along (x, y, z) = (0.71, −0.71, 0.00), against +0.24 for one across that. Of the −0.71, +0.30 comes from the electrons with the atoms held, and −1.01 from the atoms' shifts. The harvesting figure e₃₁,f²/ε is up to 3.9 GPa, with the normal along (x, y, z) = (0.30, 0.30, 0.91), where e₃₁,f is 0.70 C/m² in size and the film's relative permittivity is 14.2.", "In size, the largest longitudinal d is 5.3 pC/N, along (x, y, z) = (0.58, 0.58, 0.58). The largest voltage coefficient g of a plate with electrodes on its faces, which is d over the free crystal's permittivity, both along its normal, is 39.3 mV m/N, along (x, y, z) = (0.58, 0.58, 0.58). The largest shear coefficient of any cut is 17.5 pC/N in size, with the field along c, and the shear in the plane normal to the field. The crystal isn't polar, so an equal pressure on all sides gives no polarisation.", "The remaining notes are on the crystal's structure and ground state.", "The crystal lies 38 meV per atom above another structure of this formula, one from Alexandria in space group C2/c.", "At its size, the gap in r²SCAN+rVV10 is typically 20 to 40% too narrow, by our tests, and can be under half the real one."]}, "run_times": {"this_property": ["r²SCAN+rVV10 finite-difference Γ-point phonons with their ground state (8 atoms, 5×5×5 k-mesh): 33 s on 16 vCPUs (Intel Xeon).", "r²SCAN DFPT permittivity and Born charges with their ground state (8 atoms, 5×5×5 k-mesh, further k-points of its own for the field's response): 8 s on 16 vCPUs (Intel Xeon).", "r²SCAN+rVV10 single point with Berry-phase polarisation, 3 runs (8 atoms, 7×7×7 k-mesh): 18 to 29 s each on 4 vCPUs (Intel Xeon), summing to 68 s.", "r²SCAN+rVV10 single point with Berry-phase polarisation, 2 runs (8 atoms, 7×7×7 k-mesh): 12 to 14 s each on 16 vCPUs (Intel Xeon).", "Together these used 22 vCPU-minutes."]}}